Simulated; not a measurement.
{"formula": "TbN", "space_group": "Fm-3m", "property": "Seebeck coefficient against doping and temperature", "of": {"carriers": "holes"}, "method": {"name": "Boltzmann equation at a constant relaxation time, on HSE06's bands without spin–orbit coupling, as our own script fitted them to its levels and r²SCAN's", "program": "Our DFT code and BoltzTraP2 26.3.1", "known_error": "In our tests on 16 doped crystals with gaps under 1 eV in r²SCAN, it missed 66 measured coefficients by 20 μV/K in the median, and nine in ten by under 70. Those tests were with spin–orbit coupling."}, "notes": ["BoltzTraP2 interpolated the bands from 189 k-points that symmetry leaves distinct, and misses further points near the edges by about 2 meV.", "Each mass is that of one parabolic band with as many holes and the same conductivity or Seebeck coefficient. Those are of the holes alone, and count the undoped crystal's own among them.", "While one sign of carrier conducts, the coefficient depends on how the relaxation time changes with energy, and not on its length. The second set of values has scattering in proportion to the density of states, which in doped crystals missed measurements by more, nearly always falling short, and sometimes had the wrong sign.", "Doping only moves the Fermi level in the static crystal's bands, which is crude at 10²¹ per cm³. Phonon drag and polarons are left out, and whether the crystal can be so doped or so heated isn't calculated.", "The remaining notes are on the crystal's structure and ground state.", "Tb is calculated as trivalent, with its 4f electrons held in the core, so their moment and levels are left out. Its PAW file is pslibrary's, regenerated with an added f projector that was set by agreement with VASP."], "caution": "Some of these results are doubtful; see the notes after them.", "values": {"net_doping_per_cm3": [1e+18, 1e+19, 1e+20, 1e+21], "seebeck_coefficient_microvolt_per_K": {"300 K": [506, 310, 134, 40], "600 K": [600, 405, 217, 91], "900 K": [216, 463, 283, 142]}, "seebeck_coefficient_with_scattering_by_density_of_states_microvolt_per_K": {"300 K": [453, 259, 94, 12], "600 K": [538, 348, 162, 26], "900 K": [-119, 372, 208, 51]}, "conductivity_over_relaxation_time_1e18_per_ohm_m_s": {"300 K": [0.067, 0.66, 6.4, 55], "600 K": [0.063, 0.62, 6.1, 54], "900 K": [0.12, 0.6, 5.8, 54]}, "undoped_seebeck_coefficient_microvolt_per_K": {"600 K": -260, "900 K": -177}, "undoped_seebeck_coefficient_with_scattering_by_density_of_states_microvolt_per_K": {"600 K": -528, "900 K": -380}, "undoped_conductivity_over_relaxation_time_1e18_per_ohm_m_s": {"600 K": 0.0049, "900 K": 0.12}, "undoped_carriers_of_each_sign_per_cm3": {"600 K": 2.5e+16, "900 K": 6.4e+17}, "fermi_level_below_the_valence_band_top_eV": {"300 K": [-0.09, -0.02, 0.06, 0.29], "600 K": [-0.23, -0.11, 0.03, 0.27], "900 K": [-0.38, -0.22, -0.03, 0.24]}, "conductivity_mass_in_electron_masses": {"300 K": [0.42, 0.43, 0.44, 0.51], "600 K": [0.45, 0.45, 0.46, 0.52], "900 K": [0.48, 0.48, 0.48, 0.53]}, "seebeck_mass_in_electron_masses": {"300 K": [1.1, 1.1, 1.1, 1.3], "600 K": [1.2, 1.2, 1.2, 1.6], "900 K": [1.3, 1.3, 1.4, 1.9]}, "highest_power_factor_over_relaxation_time_1e10_W_per_m_K2_s": {"300 K": 12, "600 K": 45, "900 K": 110}, "doping_at_that_power_factor_per_cm3": {"300 K": 1e+20, "600 K": 1e+21, "900 K": 1e+21}, "seebeck_coefficient_at_that_power_factor_microvolt_per_K": {"300 K": 129, "600 K": 91, "900 K": 142}, "with_a_coefficient_of_at_least_100_microvolt_per_K": {"highest_power_factor_over_relaxation_time_1e10_W_per_m_K2_s": {"600 K": 39}, "doping_at_that_power_factor_per_cm3": {"600 K": 7e+20}, "seebeck_coefficient_at_that_power_factor_microvolt_per_K": {"600 K": 101}}, "gap_of_these_bands_eV": 0.79}, "structure": {"cell": {"a": 4.926}, "sites": [["Tb", "4a", 0, 0, 0], ["N", "4b", 0.5, 0.5, 0.5]], "relaxed_in": "r²SCAN", "starting_structure": "a measured one from the Crystallography Open Database"}, "ground_state": {"method": "r²SCAN", "program": "our DFT code", "energy_above_hull_meV_per_atom": 0, "magnetic_order_without_4f_moments": "none"}, "notes_on_the_results": {"notes": ["The bands are r²SCAN's, corrected by a fit to HSE06's own levels at 64 k-points. Near the edges the fit misses a point that is left out of it by about 1 meV, on average.", "The bands have a gap of 0.79 eV, against a gap of 0.31 eV in r²SCAN. The 4f electrons of Tb are held in the core. That leaves out their moments, which would scatter the carriers, and their levels, which may lie in the gap and trap them.", "Within 0.3 eV of their top, the valence bands have maxima at Γ (one valley, shared by 3 bands).", "These bands leave out spin–orbit coupling, which our DFT code can't give with the PAW files that we made to hold 4f in the core. It would change the coefficient wherever it splits or moves a band's edge, and may well split the holes', which several bands share. In VASP's r²SCAN, the bands have a gap of 0.31 eV with it, and a gap of 0.36 eV without.", "The undoped crystal's own electrons and holes change the coefficient by 10 μV/K or more up to 10¹⁹ per cm³ at 900 K, and the second set's often at heavier doping and lower temperature too. Those values hang on the gap, and on giving electrons and holes the same relaxation time.", "The undoped values hang on the gap, and the coefficient above all on the assumption that electrons and holes have the same relaxation time. At 600 K they hold only for a perfect crystal, since a real one's defects can outnumber so few carriers. At 300 K the gap is too wide for the sums to give them.", "The highest power factor is sought among the dopings of 10¹⁷ to 10²¹ per cm³ that give the coefficient the carriers' own sign, and leave the Fermi level within 0.5 eV of the gap. At 600 and 900 K it is still rising at one of those limits. At 600 K its coefficient is under 100 μV/K in size, so the carriers' own conduction of heat would leave a poor thermoelectric.", "The remaining notes are on the crystal's structure and ground state.", "In r²SCAN, a gap as narrow as this crystal's is often half the real one, or less."]}, "run_times": {"this_property": ["Our DFT code, r²SCAN single point with band energies, 8 runs (2 atoms, 9×9×9 k-mesh): from 3 s (bands at 4 k-points) to 5 s (bands at 37 k-points) on 4 vCPUs (AMD EPYC), summing to 35 s.", "Gaussian-process model of a hybrid's correction to the bands, 3 runs: 1 to 2 s each on 4 vCPUs (AMD EPYC), summing to 5 s.", "Our DFT code, HSE06 single point with band energies, 2 runs (2 atoms, 6×6×6 k-mesh, light settings): 44 s (bands at 20 k-points) and 46 s (bands at 28 k-points) on 16 vCPUs (AMD EPYC).", "BoltzTraP2, band interpolation and Boltzmann transport (2 atoms, 4 bands, 189 irreducible k-points): 27 s on 4 vCPUs (AMD EPYC).", "BoltzTraP2, band interpolation and search for valleys (2 atoms, 4 bands, 189 irreducible k-points): 32 s on 4 vCPUs (AMD EPYC).", "Together these used 31 vCPU-minutes."]}}